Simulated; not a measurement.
{"formula": "Rb3Y2ScSe6", "space_group": "C2/m", "property": "electric field gradients and quadrupole couplings", "method": {"name": "r²SCAN+rVV10", "program": "dft", "known_error": "In our tests on 74 crystals, 83 quadrupole couplings of various elements lay typically 10% from the measured ones, and within 25% four times in five, though small ones can be far off."}, "notes": ["The gradients are for atoms at rest. Vzz is the tensor's principal value of largest size. A coupling is the size of eQVzz/h, for the isotope's tabulated quadrupole moment Q (Stone, IAEA, INDC(NDS)-0833, 2021). A site's number counts its element's sites in the structure's order.", "The remaining notes are on the crystal's structure and ground state.", "The gap in r²SCAN+rVV10 is typically 20 to 30% too narrow, by our tests."], "values": {"sites": {"Rb1": {"Vzz_1e21_V_per_m2": -6.24, "asymmetry": 0.02, "isotope": "87Rb", "quadrupole_coupling_size_MHz": 20.1, "highest_NQR_line_MHz": 10.1}, "Rb2": {"Vzz_1e21_V_per_m2": -6.13, "asymmetry": 0.01, "isotope": "87Rb", "quadrupole_coupling_size_MHz": 19.8, "highest_NQR_line_MHz": 9.89}, "Y": {"Vzz_1e21_V_per_m2": 1.58, "asymmetry": 0.06}, "Sc": {"Vzz_1e21_V_per_m2": 0.162, "asymmetry": 0.46, "Vzz_axis": "at 63° to its shortest bond (to Se)", "isotope": "45Sc", "quadrupole_coupling_size_MHz": 0.864, "highest_NQR_line_MHz": 0.181}, "Se1": {"Vzz_1e21_V_per_m2": 2.76, "asymmetry": 0.08}, "Se2": {"Vzz_1e21_V_per_m2": 2.73, "asymmetry": 0.14}}}, "structure": {"cell": {"a": 7.16, "b": 12.403, "c": 8.234, "beta": 106.86}, "sites": [["Rb", "2a", 0, 0, 0], ["Rb", "4g", 0, 0.3303, 0], ["Y", "4h", 0, 0.1664, 0.5], ["Sc", "2d", 0, 0.5, 0.5], ["Se", "4i", 0.2436, 0, 0.6952], ["Se", "8j", 0.2254, 0.3392, 0.6939]], "relaxed_in": "r²SCAN+rVV10", "starting_structure": "a calculated one from the Alexandria database"}, "ground_state": {"method": "r²SCAN+rVV10", "program": "dft", "energy_above_hull_meV_per_atom": 6, "magnetic_order": "none"}, "run_times": {"this_property": ["r²SCAN+rVV10 single point with electric field gradients (12 atoms, 108 k-points): 14 s on 16 vCPUs (Intel Xeon)."]}}